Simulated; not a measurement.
{"formula": "Sr2Mn(CO3)F5", "space_group": "P2_1/c", "property": "Bader charges", "method": {"name": "r²SCAN+U (U = 1.7 eV on Mn), with Bader's analysis of the density", "program": "our DFT code", "known_error": "In our tests on over 100 crystals, our DFT code's and VASP's mean charges of an element differed by 0.01 e in the median, and by about 0.3 e at most, in perchlorates, where our DFT code's match a calculation with all the electrons."}, "notes": ["Sites are numbered by element in the order of the structure's list, and are given only where an element's atoms differ by 0.05 e or more.", "A Bader charge is not an oxidation state: in a salt it's usually smaller, and in an alloy it also counts how the atoms share the space.", "Our own script averages the atoms' charges, and gives any maximum of the density on a bond between two like atoms of a non-metal or metalloid to those atoms.", "The remaining notes are on the crystal's structure and ground state.", "In our tests on five chlorides and bromides, the gap in r²SCAN with a U was up to 1.5 eV too narrow. We have tested no fluoride, whose gap may be several eV too narrow.", "r²SCAN+U can choose the wrong magnetic order, or give one to a crystal that really has none."], "caution": "The crystal's structure or ground state is in some doubt; see the notes after the results.", "structure": {"cell": {"a": 5.539, "b": 8.881, "c": 13.715, "beta": 106.89}, "sites": [["Sr", "4e", 0.1965, 0.1441, 0.4118], ["Sr", "4e", 0.1929, 0.6097, 0.4031], ["Mn", "4e", 0.3094, 0.1249, 0.6705], ["C", "4e", 0.3184, 0.621, 0.64], ["O", "4e", 0.0862, 0.62, 0.5864], ["O", "4e", 0.3631, 0.6233, 0.7387], ["O", "4e", 0.495, 0.6197, 0.598], ["F", "4e", 0.0156, 0.6276, 0.9296], ["F", "4e", 0.1653, 0.5537, 0.2281], ["F", "4e", 0.1902, 0.2171, 0.2348], ["F", "4e", 0.3921, 0.2136, 0.0732], ["F", "4e", 0.4128, 0.5133, 0.084]], "relaxed_in": "r²SCAN+U (U = 1.7 eV on Mn)", "starting_structure": "a calculated one from the Materials Project"}, "values": {"mean_charges_e": {"Sr": 1.74, "Mn": 2.0, "C": 2.37, "O": -1.29, "F": -0.79}, "charges_of_unlike_sites_e": {"O1": -1.33, "O2": -1.2, "O3": -1.34, "F1": -0.78, "F2": -0.82, "F3": -0.76, "F4": -0.83, "F5": -0.77}, "mean_basin_volumes_Å3": {"Sr": 16.7, "Mn": 7.6, "C": 3.2, "O": 15.0, "F": 14.4}}, "ground_state": {"method": "r²SCAN+U", "program": "our DFT code", "energy_above_hull_meV_per_atom": 10, "magnetic_order": "ferromagnetic", "kind_of_order_is_decided_in_this_method": false}, "notes_on_the_results": {"notes": ["The remaining notes are on the crystal's structure and ground state.", "The magnetic order is undecided, since the lowest states are too close to rank with confidence.", "The gap depends on the order: in r²SCAN+U and on the same k-points, another state, with opposed spins and no net moment, has a gap that is 0.11 eV wider."]}, "run_times": {"this_property": ["Our DFT code, r²SCAN+U single point with Bader charges (48 atoms, 72 k-points, spin-polarised): 2.3 min on 16 vCPUs (AMD EPYC)."]}}